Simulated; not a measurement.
{"formula": "GeB2O5", "space_group": "P1", "property": "spin–orbit splittings at the band edges", "method": {"name": "r²SCAN with spin–orbit coupling", "program": "dft", "known_error": "In our tests on 11 semiconductors with no atom heavier than tellurium, r²SCAN's split-off energies were typically 5% under the measured ones (in Carrier and Wei, arXiv:cond-mat/0403409), while its gaps are usually too narrow, and its spin splittings have had only one test against measurement (Sakano et al., arXiv:1205.3005)."}, "notes": ["The bands, and so the gap, were made self-consistent with spin–orbit coupling, with no atom moved.", "Coordinates of k are in the reciprocal axes of the conventional cell.", "The remaining notes are on the crystal's structure and ground state.", "The gap in r²SCAN+rVV10 is typically 20 to 30% too narrow, by our tests."], "caution": "The crystal's structure or ground state is in some doubt; see the notes after the results.", "structure": {"cell": {"a": 4.942, "b": 5.247, "c": 4.454, "alpha": 87.16, "beta": 71.11, "gamma": 67.9}, "sites": [["Ge", "1a", 0, 0, 0], ["B", "1a", 0.6143, 0.8523, 0.811], ["B", "1a", 0.9038, 0.5314, 0.1252], ["O", "1a", 0.3656, 0.9027, 0.7079], ["O", "1a", 0.7433, 0.5968, 0.913], ["O", "1a", 0.7078, 0.063, 0.834], ["O", "1a", 0.9724, 0.2734, 0.2312], ["O", "1a", 0.9944, 0.717, 0.233]], "relaxed_in": "r²SCAN+rVV10", "starting_structure": "a calculated one from the Alexandria database"}, "values": {"r²SCAN_gap_without_the_coupling_eV": 5.49, "r²SCAN_gap_with_the_coupling_eV": 5.49, "valence_top_at": "near k = (0.04, 0, 0.46)", "conduction_bottom_at": "Γ", "valence_spin_splitting_meV": 2, "valence_spin_splitting_coefficient_α_eV_Å": "under 0.05", "conduction_spin_splitting_meV": 0, "conduction_spin_splitting_coefficient_α_eV_Å": "under 0.05"}, "ground_state": {"method": "r²SCAN+rVV10", "program": "dft", "energy_above_hull_meV_per_atom": 125, "magnetic_order": "none"}, "notes_on_the_results": {"notes": ["Without the coupling, neither edge is a threefold level that lies clear of the other bands, so no split-off energy is given.", "Spins at the valence edge: the band's two branches lie 1.8 meV apart. The edge lies 0.100 Å⁻¹ from the zone-boundary point k = (0, 0, 0.5), where time reversal makes them meet, and under 1 meV higher than the band there. Near that point they have no splitting that is linear in k, or one with a coefficient under 0.05 eV Å. The fit gives about 0.013, which is too small to be resolved here.", "Spins at the conduction edge: the band's two branches lie within 1 meV of each other. Near Γ they have no splitting that is linear in k, or one with a coefficient under 0.05 eV Å.", "The remaining notes are on the crystal's structure and ground state.", "The crystal's relaxation moved far from the starting structure."]}, "run_times": {"this_property": ["r²SCAN single point, 2 runs (8 atoms): 10 s (100 k-points) and 22 s (392 k-points) on 4 vCPUs (AMD EPYC).", "r²SCAN single point with band energies (8 atoms, 100 k-points, bands at 315 k-points): 7 s on 16 vCPUs (AMD EPYC).", "r²SCAN single point with band energies (8 atoms, 100 k-points, bands at 29 k-points): 13 s on 4 vCPUs (AMD EPYC).", "r²SCAN+SOC single point with band energies (8 atoms, 100 k-points, with a search for the band edges over many further k-points): 13 s on 16 vCPUs (AMD EPYC).", "Together these used 8.3 vCPU-minutes."]}}